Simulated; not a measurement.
{"property": "core-level binding energies and their shifts (XPS)", "surface": "Si(100)-(2×1), with one NH₂ and one H on each dimer, and every NH₂ on the same side of the row", "species": "ClF3 (chlorine trifluoride), after a reaction on the surface. It is split into Cl (bonded to the surface's Si) and 3 × F (bonded to the surface's Si). Within the adsorbate 3 Cl–F bonds opened. Within the slab 2 Si–Si bonds opened.", "structure_from": "r²SCAN+rVV10 in our DFT code relaxed it, after a search with a learned potential. That search was for the whole adsorbate and met this product on the way, so other products may lie lower, and the barrier to it wasn't calculated. In that functional it lies at -11.19 eV from the clean slab and the free adsorbate.", "series": ["Core levels of the products of the adsorption of fluorinating gases on Si(100)-(2×1), with one NH₂ and one H on each dimer, and every NH₂ on the same side of the row, changing the gas", "Core levels of the products of the adsorption of the compounds MF3 on Si(100)-(2×1), with one NH₂ and one H on each dimer, and every NH₂ on the same side of the row, changing the central atom M", "Core levels of the products of the adsorption of ClF3 on Si(100), changing how the surface is ended"], "slab": "The slab was cut from the bulk crystal, with 7 atomic layers and an H-capped back. The lowest 2 layers and their H are held. The top's arrangement is the lowest in DFT of several that annealing with the learned potential PET-MAD-S proposed. Here its cell has 56 Si, 28 H, 4 N, Cl and 3 F in all, on 1.18 nm², which makes 0.85 of the added species per nm².", "definition": "A binding energy is the energy that takes one electron out of that atom's core shell, with the other electrons relaxed and the nuclei held, as in the main line of an X-ray photoelectron spectrum (XPS). It counts from the clean face's vacuum level, with the substrate's own lines held where they are on the clean face, as spectra are aligned in practice. A measured spectrum counts from the sample's Fermi level, and so lies several eV lower, so it's the distances between the lines here, the substrate's included, that compare with one. A shift is this line less the other, so that a positive one is a higher binding energy. Its initial-state part is the change in the depth of the shell's Kohn–Sham level without a hole, and its final-state part is the rest, which is negative where the hole is better screened. Satellites, multiplets and vibrations are left out.", "method": "Plane-wave PAW DFT in VASP 6.6.1, in r²SCAN, HSE06 and PBEsol, all on that one structure, with a cutoff of 450 eV, real-space projectors, Gaussian smearing of 0.05 eV, a shifted 2×2 mesh, and the Coulomb kernel cut off across the vacuum. The PAW files are Si_GW, H, N_GW, Cl_GW and F. Each energy is the difference of two self-consistent total energies, with and without the hole (ΔSCF). The hole is spherical and has no spin, and the rest of the core is frozen. The runs have no spin. The electron leaves the slab. Our own classical correction turns the thin slab, with a hole in every cell, into a thick solid with one hole. It treats the hole as a charge in a layered dielectric (after Komsa and Pasquarello, Phys. Rev. Lett. 110, 095505, 2013), whose permittivity is the slab's own answer to a field in r²SCAN. With a hole the bands' fillings are held, with few or no empty bands, so VASP's warnings of too few bands and of their order are expected. The energy is minimised until a step gains under 3 meV, or for at most 16 steps (twice, if those still gain over 30), in PBEsol from the ground state's orbitals, and then in each other functional from the last one's. That aims at the state which grows out of the ground state, though where the hole pulls an empty level down, electrons can drift into it. HSE06 took one point of that mesh, plus r²SCAN's change from there to the whole mesh. Charges are Bader's, from critic2, and count the hole's own. They're only a rough guide to a shift, since a hole makes its atom's basin swell, and the border between two atoms of one element moves easily. So a species' gain of Bader electrons overstates what the hole draws from the slab, most of all where its atom is bonded to the surface. A bond here is a distance within about 0.4 Å of the sum of two covalent radii.", "scale": "The calculation gives only differences, so each functional is made to match one measured line of each element, which no shift depends on: Cl 2p3/2 at 207.39 eV in HCl gas (as given by Beach, 1985); F 1s at 694.31 eV in HF gas (as given by Beach, 1985); Si 2p3/2 at 107.1 eV in SiH4 gas (our estimate from the 107.3 eV that Ozaki et al., 2016 give for Si 2p, which we take for the doublet's centre).", "known_errors": "Our lab check was on bare and ended faces of Si, Ge, diamond and SiC, small organic molecules on Si and Ge, and bare III–V faces. r²SCAN missed 31 measured shifts between two lines of one element in one sample by 0.12 eV on average, or 25% of their mean size (HSE06 by 0.12 eV and PBEsol by 0.14 eV), and by 0.6 at most, and had the right sign in 24 of the 25 of 0.2 eV or more. It missed 6 distances between lines of unlike elements by 0.17 eV on average, or 0.06% (HSE06 by 0.16 eV and PBEsol by 0.24 eV), and by 0.3 at most. In a change of those from one species or surface to another it missed by 0.23 eV, or 25% of the changes' mean size. That met our own marks. On the molecules by which we chose the PAW files, r²SCAN's shifts differed on average from those of all-electron PySCF, whose whole core relaxes, by 0.09 eV for Cl (3%; 7 molecules; 0.03 eV in the final-state part alone), 0.03 eV for F (3%; 8 molecules; 0.01 eV in the final-state part alone) and 0.18 eV for Si (7%; 6 molecules; 0.11 eV in the final-state part alone). In tests on a few insulators and semiconductors, a line moved by 0.03 eV on average and 0.16 at most with the holes twice as far apart, at the same coverage (21 holes, in PBEsol); by 0.03 eV on average and 0.10 at most with a thicker slab (9 holes, in PBEsol); by 0.01 eV on average and 0.08 at most with a finer k-mesh (15 holes, in PBEsol); by 0.03 eV on average and 0.13 at most with a cutoff of 600 eV and exact projectors (9 holes, in r²SCAN). No shift of a surface species from a free molecule was checked against measurements, and such a one also has the error of the face's vacuum level. The lines are for this coverage, and include the field of the species in the other cells. In three PBEsol tests outside metals, a quarter of the coverage moved a line by 0.14 to 0.37 eV, or 14 to 27% of the species' change to the vacuum level. A line also depends on its structure: bonds 0.02 Å shorter moved one molecule's Hf 4f by 0.22 eV.", "substrate": {"about": "Its own lines are of a hole on one atom near the clean slab's middle, which is only 6 Å under its outermost atoms, moved by their initial-state shifts to the mean of that element's atoms there.", "binding_energy_eV": {"Si 2p3/2": {"r²SCAN": 103.25, "HSE06": 103.36, "PBEsol": 103.39}}, "standard_deviation_of_those_atoms'_levels_in_r²SCAN_eV": {"Si": 0.16}, "electronic_permittivity_in_the_slab's_middle_in_r²SCAN": 11.2, "change_of_the_vacuum_level_from_the_clean_face's_in_r²SCAN_eV": 0.29}, "lines": [{"line": "Cl 2p3/2", "atom": "Cl1", "which_is": "Cl, bonded to Si of the surface", "atoms_like_it_with_itself": 1, "bond_lengths_ang": {"surface Si": [2.06]}, "height_over_the_clean_face's_outermost_heavy_atom_ang": 0.9, "binding_energy_eV": {"r²SCAN": 204.13, "HSE06": 204.11, "PBEsol": 204.07}, "shifts": [{"from": "free ClF3's Cl bonded to 3 F", "eV": {"r²SCAN": -8.66, "HSE06": -9.01, "PBEsol": -8.5}, "initial-state_part_in_r²SCAN_eV": -6.5, "final-state_part_in_r²SCAN_eV": -2.16}], "in_r²SCAN": {"bader_charge_without_and_with_the_hole_e": [-0.76, 0.01], "species'_gain_of_bader_electrons_with_the_hole": 0.22, "correction_for_the_hole's_images_already_included_eV": 2.9}}, {"line": "F 1s", "atom": "F2", "which_is": "F, bonded to Si of the surface", "atoms_like_it_with_itself": 3, "bond_lengths_ang": {"surface Si": [1.62]}, "height_over_the_clean_face's_outermost_heavy_atom_ang": -1.9, "binding_energy_eV": {"r²SCAN": 689.35, "HSE06": 689.25, "PBEsol": 689.26}, "shifts": [{"from": "free ClF3's F bonded to Cl (the mean of 3 such atoms, at 693.16 eV in r²SCAN, which lie from 692.35 to 694.77)", "eV": {"r²SCAN": -3.81, "HSE06": -3.86, "PBEsol": -3.91}, "initial-state_part_in_r²SCAN_eV": -2.13, "final-state_part_in_r²SCAN_eV": -1.68}], "in_r²SCAN": {"bader_charge_without_and_with_the_hole_e": [-0.87, -0.08], "species'_gain_of_bader_electrons_with_the_hole": 0.19, "range_of_the_like_atoms'_initial-state_shifts_from_this_one_eV": [-0.18, 0.32], "correction_for_the_hole's_images_already_included_eV": 2.41}}, {"line": "Si 2p3/2", "atom": "Si3", "which_is": "surface Si bonded to N and Si, and to F and Cl of the species", "atoms_like_it_with_itself": 1, "bond_lengths_ang": {"N": [1.69], "Si": [2.34], "species F": [1.61], "species Cl": [2.06]}, "height_over_the_clean_face's_outermost_heavy_atom_ang": 0.5, "binding_energy_eV": {"r²SCAN": 106.36, "HSE06": 106.43, "PBEsol": 106.2}, "shifts": [{"from": "the substrate's own line", "eV": {"r²SCAN": 3.11, "HSE06": 3.08, "PBEsol": 2.82}, "initial-state_part_in_r²SCAN_eV": 1.69, "final-state_part_in_r²SCAN_eV": 1.42}], "in_r²SCAN": {"bader_charge_without_and_with_the_hole_e": [2.1, 1.83], "correction_for_the_hole's_images_already_included_eV": 2.79}}, {"line": "Si 2p3/2", "atom": "Si4", "which_is": "surface Si bonded to 3 Si, and to F of the species", "atoms_like_it_with_itself": 2, "bond_lengths_ang": {"Si": [2.33, 2.33, 2.39], "species F": [1.62]}, "height_over_the_clean_face's_outermost_heavy_atom_ang": -2.9, "binding_energy_eV": {"r²SCAN": 104.28, "HSE06": 104.38, "PBEsol": 104.3}, "shifts": [{"from": "the substrate's own line", "eV": {"r²SCAN": 1.03, "HSE06": 1.03, "PBEsol": 0.91}, "initial-state_part_in_r²SCAN_eV": 0.63, "final-state_part_in_r²SCAN_eV": 0.4}], "in_r²SCAN": {"bader_charge_without_and_with_the_hole_e": [0.69, -0.35], "correction_for_the_hole's_images_already_included_eV": 2.34}}], "agreement_of_the_functionals": {"shifts_whose_sign_they_agree_on": 4, "shifts_whose_sign_they_disagree_on": 0, "their_mean_span": "0.26 eV, or 6% of the shifts' mean size"}, "clean_face's_top_atoms'_binding_energies_in_r²SCAN_eV": ["Si bonded to N and 3 Si, 1.7 Å deep: 103.94", "Si bonded to H and 3 Si, 1.7 Å deep: 103.53", "Si bonded to 4 Si, 2.9 Å deep: 103.11"], "structure": {"about": "In Å, with z along the outward normal. The atoms with lines are numbered, and the rest of the species and the slab's nearest atoms follow.", "cell_ang": [[10.872, 0.0, 0.0], [0.0, 10.872, 0.0], [0.0, 0.0, 23.0]], "atoms": ["Cl1 0.00 0.00 0.00", "F2 -2.44 -0.69 -2.83", "Si3 -0.07 -2.02 -0.40", "Si4 -3.51 -1.35 -3.85", "F 1.07 -2.63 0.55", "F -1.65 1.52 -2.47", "Si -0.69 1.81 -3.74", "N -1.63 -2.52 0.04", "Si -2.16 -2.54 -5.33", "Si -4.46 -3.06 -2.59", "Si 0.63 -2.64 -2.54", "H -2.04 -2.17 0.89", "H -1.96 -3.44 -0.19", "Si -4.86 0.21 -5.06", "H 0.39 2.59 -0.34", "H 2.97 -4.45 -0.76", "H 1.64 -3.68 -2.19", "Si 1.21 2.58 -2.57", "Si -2.14 3.00 -5.16", "H -4.44 -2.01 -0.45", "N 0.92 3.17 -0.97", "N -5.04 -2.56 -1.05", "H 3.20 0.39 -1.19"]}, "run_times": ["the ground state of a slab in VASP, in PBEsol and then r²SCAN, with its answer to a field (92 atoms): 573 s on 16 vCPUs (AMD EPYC).", "the ground state of a slab in VASP, in PBEsol and then r²SCAN and then HSE06 (92 atoms): 482 s on 16 vCPUs (AMD EPYC).", "a core hole of a slab in VASP, in PBEsol and then r²SCAN, 4 runs (92 atoms): 243 to 335 s each on 16 vCPUs (AMD EPYC).", "a core hole of a slab in VASP, in PBEsol and then r²SCAN and then HSE06, 4 runs (92 atoms): 252 to 604 s each on 16 vCPUs (AMD EPYC)."]}